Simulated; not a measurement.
{"formula": "SrCu8P4", "space_group": "I4/m", "property": "orbital make-up of the electronic states", "method": {"name": "r²SCAN, with Löwdin's projections of the states", "program": "our DFT code", "known_error": "In our tests on 61 crystals, our DFT code and VASP agreed within 0.05 eV on a centre and 1 point on a share nine times in ten, but another choice of orbitals often changes a share by 10 to 60% of itself, and typically moves a centre by 0.1 eV, or by 0.3 for an early metal's d and 0.7 for a metal's p."}, "notes": ["Our DFT code projects the states on free atoms' orbitals, made orthogonal by Löwdin's method, and our own script averages over energy, so counts and shares are approximate.", "A shell's centre is the mean energy of the middle 80% of its filled states, over all its element's atoms, and its marks are the means around their 10% and 90% points. Its count includes its share of the bonds, so a formally empty shell has one too.", "Energies are from the Fermi level, and states are counted down to −12 eV, or −17 for P 3p. A shell may have gaps between its marks, so its centre is a mean and needn't be a level. Weight in a distant band can pull a mark far out, and the centre too.", "Densities of states are of both spins, and are converged to about 5%, except beside narrow peaks and in dips. Those at the Fermi level are averaged over about 0.1 eV, so beside a steep edge they take in its tail.", "The rest of the states lies in shells that aren't named, such as most elements' outer s, or in no orbital, as between the atoms. Most metals' empty p shells aren't projected on, so their neighbours' counts and shares take in part of that weight.", "The empty d shell of Sr is projected on for the shares, and not for the counts.", "The d shell of Sr is wide enough to take in part of the neighbours' states, so its weight at the Fermi level can be too high."], "structure": {"cell": {"a": 10.079, "c": 3.804}, "sites": [["Sr", "2a", 0, 0, 0], ["Cu", "8h", 0.0152, 0.3659, 0], ["Cu", "8h", 0.2282, 0.662, 0], ["P", "8h", 0.2376, 0.4265, 0]], "relaxed_in": "r²SCAN", "starting_structure": "a calculated one, made by putting other elements into a structure from the Materials Project or the Crystallography Open Database and relaxing it with the learned potential PET-OMat"}, "values": {"filled_shells": {"Cu 3d": {"electrons_per_atom": 9.7, "centre_eV": -3.38, "lower_mark_eV": -5.0, "upper_mark_eV": -2.0}, "P 3p": {"electrons_per_atom": 4.4, "centre_eV": -4.1, "lower_mark_eV": -6.8, "upper_mark_eV": -0.7}}, "states_at_the_fermi_level_per_eV_per_atom": 0.28, "mean_states_per_eV_per_atom_in_ranges_from_the_fermi_level": {"−1.5 to 0 eV": 0.48, "−0.3 to 0 eV": 0.34, "0 to 0.3 eV": 0.26, "0 to 1.5 eV": 0.15}, "shares_at_the_fermi_level_percent": {"P 3p": 49, "Cu 3d": 34, "Sr 4d": 4, "the rest": 12}, "states_at_the_fermi_level_per_eV_per_atom_of_its_element": {"Sr 4d": 0.16, "Cu 3d": 0.15, "P 3p": 0.45}}, "ground_state": {"method": "r²SCAN", "program": "our DFT code", "energy_above_hull_meV_per_atom": 3, "magnetic_order": "none"}, "notes_on_the_results": {"notes": ["Within 1.5 eV of the Fermi level the density of states, per eV and atom and averaged over about 0.1 eV, is highest (0.65) at −1.00 eV. Within 1.5 eV of the Fermi level it is lowest (0.076) at +0.95 eV."]}, "run_times": {"this_property": ["Our DFT code, r²SCAN single point with density of states, 2 runs (13 atoms, 10×10×10 k-mesh, 18×18×18 k-mesh for the density of states): 91 to 97 s each on 16 vCPUs (AMD EPYC).", "Of these, the runs added for the analysis of the shells (methods run: r²SCAN) used 26 vCPU-minutes.", "Of these, the runs added for the analysis of the Fermi level (methods run: r²SCAN) used 24 vCPU-minutes.", "A calculation may also rest on runs that weren't added for it."]}}